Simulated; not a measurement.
{"material": "amorphous Si₈₈Zr₁₂ oxynitride with 83% N", "nominal_atomic_percent": {"N": 48.61, "O": 9.96, "Si": 36.46, "Zr": 4.97}, "how_its_cells_were_made": "The learned potential PET-MAD-S 1.6 cooled 6 melts of about 99 atoms (starting temperature 3500 to 4200 K) at 77 to 92 K/ps, with its pressure corrected to DFT's, to 45% of their starting temperature, and then to 300 K in a few ps. VASP, in r²SCAN+rVV10 without spin, then relaxed each glass's atoms and volume at 0 K. Springs kept the hot anions from pairing. So fast a quench leaves more disorder than a real glass has, and the composition may really crystallise or unmix.", "cells": 6, "density": {"method": "The volume that VASP's r²SCAN+rVV10 gave after the learned potential's quench.", "known_error": "It was 4% from the measured density (root mean square) in 45 oxide glasses and dense films.", "g_per_cm3": 3.32}, "thermal_conductivity": {"method": "Calculated by the harmonic theory of Allen and Feldman, in r²SCAN+rVV10 without spin, by our plane-wave PAW DFT code. That relaxed each cell's atoms again at its volume, to 0.003 eV/Å, and found its force constants by perturbation theory, at 500 eV and Γ. They were interpolated to 4×4×4 wavevectors, with the long-ranged forces of the Born charges. A mode's diffusivity sums its couplings to the others by the heat flux, and we gave that sum's delta function a Gaussian's standard deviation of 1.7 to 1.8 meV, which is four spacings of the lower half of the modes. The modes have Bose–Einstein statistics, and the structure is frozen at every temperature. Anharmonicity, the long free paths of sound waves, any electrons' heat and a film's interfaces are left out.", "known_error": "It usually reads low, and it failed its check on films. For about 55 bulk oxide glasses at room temperature, it gave a median 0.8 of the measured value, and 0.65 to 1.1 for eight in ten. About a quarter of those were measured as diffusivities, which we multiplied by our own heat capacities. For 19 oxide and nitride films the median was 0.8 too, but that range was 0.5 to 1.6, and it predicted the changes between one laboratory's films no better than assuming none. In–Zn and In–Ga–Zn oxides read 0.45 to 0.75, and no oxide of Hf or Zr could be checked. Other temperatures are nearly unchecked, and the cold values can be much lower still, as Si₃N₄'s was at 100 K.", "numerical_tests": "In tests on three to fourteen oxide cells each, other k-points, a higher cutoff or HSE06 moved the value at 300 K by under 2%. Twice the atoms moved Al₂O₃'s by 2%, and SiO₂'s by −1 ± 8%. VASP's force constants, with our own sum, agreed within 3% in two cells.", "cautions": ["Some of these results are doubtful; see the notes after them."], "at_300_k_w_per_m_k": 1.13, "its_standard_error_over_the_cells": 0.02, "by_cell_at_300_k_w_per_m_k": {"1": 1.14, "2": 1.15, "3": 1.11, "4": 1.09, "5": 1.06, "6": 1.21}, "thermal_diffusivity_at_300_k_mm2_per_s": 0.549, "by_temperature_w_per_m_k": {"100 K": 0.422, "150 K": 0.67, "200 K": 0.864, "250 K": 1.01, "300 K": 1.13, "400 K": 1.28, "500 K": 1.37, "600 K": 1.44}, "notes_on_the_results": {"cautions": ["In cells 1, 2, 3 and 6, halving or doubling the Gaussian changes the value at 100 K by 11 to 13%."]}}, "minimum_thermal_conductivity": {"method": "Cahill and Pohl's formula, for comparison, with the speeds of sound from Voigt's averages of VASP's r²SCAN+rVV10 elastic constants. For those a learned potential proposed how the ions follow a strain.", "known_error": "For about 75 oxides and nitrides, the value at 300 K was a median 1.0 times the measured one, and 0.7 to 1.6 for eight in ten. Such cells' Young's moduli average about a fifth under the measured ones, so the speeds are probably a tenth low.", "longitudinal_and_transverse_speeds_km_per_s": [8.75, 4.92], "at_300_k_w_per_m_k": 1.5, "at_high_temperature_w_per_m_k": 2.0}, "thermodynamics": {"method": "Our harmonic sums over the same r²SCAN+rVV10 modes of our DFT code, at constant volume.", "known_error": "They weren't checked against measurements. They leave out anharmonicity, expansion, the glass transition and the configurational entropy.", "heat_capacity_j_per_g_k": {"100 K": 0.166, "150 K": 0.299, "200 K": 0.421, "250 K": 0.528, "300 K": 0.619, "400 K": 0.753, "500 K": 0.841, "600 K": 0.9}, "vibrational_entropy_at_300_k_j_per_k_and_mole_of_atoms": 11.4, "zero_point_energy_mev_per_atom": 106.0}, "vibrations": {"method": "Our sums over the same harmonic r²SCAN+rVV10 modes and Allen–Feldman diffusivities of our DFT code, with the cells pooled. A participation ratio is 1 where all atoms share a mode's energy equally.", "known_error": "They weren't checked against measurements. In four cells of various glasses, VASP's wavenumbers agreed within about 5 cm⁻¹ (root mean square). So small a cell describes the lowest band poorly, and overstates a localised mode's participation ratio.", "columns": ["per cent of the modes", "their mean diffusivity in mm²/s", "per cent of the conductivity at 300 K", "their mean participation ratio at Γ", "per cent of the infrared intensity at Γ, by the Born charges of every cell"], "by_wavenumber_per_cm": {"0 to 100": [1.9, 1.449, 8.7, 0.11, 0.2], "100 to 200": [8.7, 0.762, 20.1, 0.28, 1.0], "200 to 300": [11.7, 0.647, 21.2, 0.47, 1.7], "300 to 400": [13.2, 0.592, 19.7, 0.47, 3.3], "400 to 500": [11.9, 0.491, 12.8, 0.46, 6.7], "500 to 600": [9.2, 0.41, 6.9, 0.42, 8.1], "600 to 700": [8.4, 0.308, 3.9, 0.36, 8.1], "700 to 800": [8.6, 0.221, 2.3, 0.27, 18.5], "800 to 900": [8.5, 0.243, 1.9, 0.24, 21.0], "900 to 1000": [7.7, 0.233, 1.3, 0.21, 16.7], "1000 to 1100": [6.5, 0.259, 0.9, 0.17, 9.6], "1100 to 1200": [2.9, 0.194, 0.2, 0.08, 3.9], "1200 to 1300": [0.6, 0.051, 0.0, 0.02, 0.7], "1300 to 1400": [0.1, 0.039, 0.0, 0.02, 0.4]}}, "dielectric_response": {"method": "Perturbation theory in r²SCAN+rVV10 by our DFT code, on a shifted 2×2×2 mesh, with the ions' part from the harmonic modes at Γ. One soft mode can dominate that part in a cell, so these are medians over every cell.", "known_error": "These weren't themselves checked against measurements. In 356 oxide cells both constants were a median 2% above those of a method in VASP, whose static constant erred by about 25% against measured oxides. That one was 1.6 to 1.8 times too high for five of nine films with much La or Zr, and only 0.4 to 0.6 of the four highest measured constants, those of Nb₂O₅, SrTa₂O₆, LaLuO₃ and a bismuth borate.", "electronic_dielectric_constant": 4.25, "static_dielectric_constant": 10.3, "mean_born_charges_e": {"N": -2.51, "O": -2.16, "Si": 3.3, "Zr": 4.58}}, "run_times": ["r²SCAN+rVV10 relaxation, perturbation theory with a field and Allen–Feldman sums in our DFT code, 6 runs (99 to 101 atoms): 315 to 412 s each on 16 vCPUs (AMD EPYC)."]}